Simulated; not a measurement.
{"property": "adsorption energy", "adsorbate": "Ge2H6", "adsorbate_name": "digermane", "adsorbate_formula": "H6Ge2", "surface": "α-cristobalite SiO₂(101) with 4.9 single silanols per nm²", "series": ["Adsorption of Ge2H6 on the metals, nitrides and oxides that meet in selective deposition, changing the surface"], "definition": "The energy of the slab with one adsorbate, less those of the relaxed clean slab and the free adsorbate, so that a negative one means binding. It has no zero-point, thermal or spin–orbit term.", "method": "Plane-wave PAW DFT, with a dipole correction and Gaussian smearing of 0.01 eV, extrapolated to none. r²SCAN+rVV10 relaxed the slabs at a cutoff of 570 eV with the Γ point. rev-vdW-DF2, RPBE-D3, HSE06-D3 and ωB97M-V are self-consistent single points on those structures, at 510 eV (570 for ωB97M-V). D3 is the dftd3 library's, with zero damping for RPBE and Becke–Johnson damping for HSE06. The free adsorbate is in a box, at Γ. The DFT code's cutoffs are the middle of a smooth edge, and its single points have its search for lower electronic states. The slab's runs have no spin, and that with the adsorbate was tested for a magnetic state.", "slab": "The slab was cut from the bulk crystal, with two sheets of tetrahedra. Its lowest layers are held at the bulk's places, and their cut bonds are capped with H. Its top was annealed with the learned potential PET-MAD-S 1.6, and r²SCAN+rVV10 then chose among several forms. Its cell has 64 O, 32 Si and 16 H, and one adsorbate on one side, which is 0.61 per nm².", "search": "The learned potential PET-MAD with D3 proposed poses from 80 starts and 48 further moves. DFT took a few steps in 10 trials, and went on to relax 4. The search was for the whole molecule, and didn't look for its reactions, whose products may lie much lower. Starts were put in contact, so a barrier may lie between the gas and a structure here.", "known_errors": "Against 14 measured energies of small molecules on hydroxylated silica, r²SCAN+rVV10 failed our check. It missed them by 0.51 eV on average (95% of their mean), mostly binding too strongly, and changes between like cases by 0.30 eV (326%). The other methods' errors in the energies were 83% in rev-vdW-DF2, 78% in RPBE-D3, 101% in HSE06-D3 and 93% in ωB97M-V. All but one of those cases set a powder against the best site of a small patch of glass, which has deep hollows and strained Si. They leave out additions across a Si–O bond, by a rule made after the first results. On quartz, the one crystal, r²SCAN+rVV10's error was 5%. None of those adsorbates had Ge. In 76 adsorptions of molecules on silicon and, less often, its oxide and nitride, mostly weak ones, the mean differences from our values corrected to CCSD(T) were 8% (0.05 eV) for r²SCAN+rVV10, 10% for rev-vdW-DF2, 12% for ωB97M-V, 15% for RPBE-D3 and 17% for HSE06-D3. In 70 random cases, two searches that were at least as thorough as this one differed by over 0.05 eV in five (by up to 1.2 eV, or about 50%), and in a sixth only one of them found a minimum with the molecule whole. So a lower structure is missed in a few per cent or more. In 25 cases, 1.3 to 2 times the area moved the energy by 0.02 eV on average (1%), and 0.19 at most. In 27 cases on nine crystalline faces, a slab half as thick again moved it by 0.01 eV on average (1%) and 0.08 at most, but on rutile TiO₂(110) the thickness moved it by up to 0.3 eV (12%).", "adsorption_energy_eV": {"r²SCAN+rVV10": -0.36, "rev-vdW-DF2": -0.31, "RPBE-D3": -0.31, "HSE06-D3": -0.46, "ωB97M-V": -0.4}, "agreement": "The 5 functionals agree on the sign. They span 0.15 eV, or 42% of r²SCAN+rVV10's value.", "in_r²SCAN+rVV10": {"geometry": {"about": "A bond here is a distance within 0.4 Å of the sum of two covalent radii, or 0.3 Å with H.", "binding": "No atom of it is within bonding distance of the surface, and it has no ordinary hydrogen bond.", "pair_that_comes_nearest_to_a_bond_ang": {"adsorbate Ge to surface O": 3.43}, "height_of_its_lowest_Ge_over_the_outermost_O_ang": 1.74, "its_most_changed_bonds_free_and_adsorbed_ang": {"Ge–H": [[1.524, 1.527], [1.524, 1.527], [1.524, 1.523], [1.524, 1.525]], "Ge–Ge": [[2.397, 2.399]]}, "largest_move_in_the_slab_but_for_H_ang": {"O": 0.07}, "shortest_distance_to_its_periodic_images_ang": 9.09}, "parts_of_the_energy_eV": {"straining_the_slab": 0.01, "straining_the_adsorbate": 0.0, "joining_the_two_in_those_shapes": -0.37}, "rVV10's_term_within_the_whole_eV": -0.23, "bader_charges_e": {"net_on_the_adsorbate's_atoms": 0.02}, "dipole_of_the_free_adsorbate_debye": 0.0, "shift_of_the_vacuum_level_on_adsorption_eV": -0.01, "structure": {"about": "In Å, from the slab's nearest atom, with z along the outward normal.", "cell_ang": [[12.857, 0.0, 0.0], [-2.052, 12.692, 0.0], [0.0, 0.0, 29.0]], "adsorbate": ["Ge -2.92 -2.68 1.71", "H -3.78 -3.57 2.60", "H -3.46 -2.75 0.29", "H -3.06 -1.24 2.20", "Ge -0.62 -3.37 1.82", "H 0.22 -2.59 0.81", "H -0.48 -4.86 1.53", "H -0.07 -3.09 3.21"], "nearest_atoms_of_the_slab": ["H 0.00 0.00 0.00", "O -4.08 -4.45 -1.80", "O -0.30 -1.96 -1.98", "O -5.22 -1.12 -1.36", "O 2.86 -3.09 -0.34", "O -1.48 -4.29 -1.37", "H -6.33 -3.62 0.23", "O -2.69 -0.98 -2.04", "O -0.91 0.05 -0.34", "Si -2.75 -5.29 -1.45", "H -2.62 -6.79 0.23", "O -3.09 -5.99 -0.02", "H 2.71 -0.55 0.14", "Si -0.41 -3.53 -2.31", "O 1.05 -4.14 -2.02", "O -6.83 -2.83 -0.02", "Si -6.48 -2.13 -1.45", "Si -1.14 -0.59 -1.81", "Si -4.15 -0.36 -2.31", "O 2.30 0.30 -0.04", "H 3.77 -3.14 -0.02", "Si 2.60 -3.76 -1.81"]}}, "orbital_levels_from_the_vacuum_eV": {"about": "A thin slab's edges differ from a thick crystal's, and may be those of either face. An empty level within 1.2 eV of the vacuum is left out.", "r²SCAN+rVV10": {"clean_slab_over_the_whole_zone": {"highest_filled": -8.31, "lowest_empty": -1.59}, "free_adsorbate": {"highest_filled": -7.35}, "with_the_adsorbate_on_the_mesh": {"highest_filled": -7.31, "lowest_empty": -1.58, "shares_of_those_on_the_adsorbate": [0.98, 0.06]}}, "HSE06": {"clean_slab_over_the_whole_zone": {"highest_filled": -9.17, "lowest_empty": -1.4}, "free_adsorbate": {"highest_filled": -7.79}, "with_the_adsorbate_on_the_mesh": {"highest_filled": -7.72, "lowest_empty": -1.4, "shares_of_those_on_the_adsorbate": [0.99, 0.11]}}}, "runs_below": "They are those on the slab with its adsorbate, and any that ran out of memory. The references' had like inputs, and are left out with their warnings. The first steps were stopped after six on purpose, which the DFT code can call a failure.", "run_times": ["search for poses with the learned potential PET-MAD-S 1.6.0 and D3 (120 atoms): 1,315 s on 16 vCPUs (AMD EPYC).", "r²SCAN+rVV10 first steps from several poses in the DFT code, 3 runs (120 atoms): 198 to 396 s each on 8 vCPUs (AMD EPYC, Intel Xeon).", "r²SCAN+rVV10 relaxation, 4 runs (120 atoms): 40 to 189 s each on 8 vCPUs (AMD EPYC).", "r²SCAN+rVV10 single point (120 atoms): 297 s on 8 vCPUs (AMD EPYC).", "run in the DFT code that needed more memory: 137 s on 8 vCPUs (AMD EPYC).", "r²SCAN+rVV10 single point (120 atoms): 91 s on 16 vCPUs (AMD EPYC).", "rev-vdW-DF2 and RPBE single points (120 atoms): 48 s on 8 vCPUs (AMD EPYC).", "HSE06 single point (120 atoms): 13 s on one H200.", "ωB97M-V single point (120 atoms): 21 s on one H200."]}